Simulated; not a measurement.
{"material": "amorphous SiO₂/largely crystalline HfO₂ with an oxide layer of 50% Ge and 50% Lu, at 10.9×10¹⁴ cations/cm²", "family": "thinner and thicker dipole layers between amorphous silica and largely crystalline hafnia", "design": {"dopant": "Ge", "codopant": "Lu", "share": 50, "cations": 12}, "added_cations_1e14_per_cm2": {"Ge": 5.44, "Lu": 5.44}, "method": "Learned potentials made this structure. NEP89 quenched the two films, and PET-MAD relaxed them, and then, with every mass set to 25 u, melted the middle of the stack at 5000 K, held it at 3200 K for 4.5 ps, cooled it to 1400 K in 9 ps and then to 100 K, and relaxed it. r²SCAN at 500 eV (PAW, Γ point, dipole correction) then relaxed it for up to 12 steps, towards 0.12 eV/Å. Atoms tagged 0 stayed where the potentials put them, and those tagged 2 moved as one body. The undoped stacks' and crystalline oxides' values were calculated beforehand in the DFT code, with the same PAW files. A threshold shift is the vacuum step of a blank, which is the same stack with a layer of HfO₂, less this stack's. The blank's layer has as many cations as this one. What HSE06 adds to the blank is taken from a blank with eight. No cell was tested for whether bonds still join the silica to the hafnia.", "check_against_measurements": "At this dose the method failed its check. With La, Al and Y, mean shifts from the blank were 0.37 V off, where predicting no shift gives 0.29, though the three came out in the measured order. From the stack with no layer, which wasn't the check's zero, they were 0.20 V off. The measured values were interpolated or scaled from other doses, and the other elements and quantities are unchecked at this one. No measured shift was compared for Ge. No measured shift was compared for Lu.", "limits": "There is no silicon channel, gate metal or fixed charge, and the layer was put at the interface by hand. The potentials have no explicit long-range electrostatics. PET-MAD's energies favour large dipoles more than r²SCAN's do, so it probably exaggerates differences between layers. The slab's free faces can set its gap. The melt's height is fixed by an assumed volume for each oxide, which the added thickness mostly repeats.", "note": "This is one small glass. Its step scatters from glass to glass by 0.6 to 1.2 V, depending on the layer, so only the mean of many is a prediction. A state's shares are as the DFT code divides it among the atoms, and another division would give other shares.", "zero_of_the_shifts": "The blank only adds HfO₂ to HfO₂, which should shift nothing, yet its vacuum step lies 0.41 ± 0.05 V from that of the stack with no layer, for an unknown cause. So the zero of these shifts is unsure by about that much, and those from the blank were mostly more negative than the measured ones. This layer's mean shift is negative from the blank and positive from the stack with no layer, so the calculation doesn't show which way it moves a threshold.", "threshold_shift_of_all_cells_V": {"mean": -0.181, "standard_error": 0.082, "cells": 127, "mean_from_the_stack_with_no_layer": 0.219}, "r2SCAN": {"vacuum_step_hafnia_less_silica_eV": -1.847, "slab_gap_eV": 3.418, "highest_filled_state_shares": {"Si": 0.02, "O": 0.88, "Hf": 0.0, "Ge": 0.0, "Lu": 0.1}, "lowest_empty_state_shares": {"Si": 0.01, "O": 0.54, "Hf": 0.21, "Ge": 0.23, "Lu": 0.02}, "threshold_shift_V": 0.124, "largest_force_left_eV_per_angstrom": 0.062, "dopants": {"Ge": {"effective_coordination_number": 4.08, "oxygen_bond_angstrom": 1.776, "share_of_its_oxygens_on_Si": 0.22, "share_of_its_oxygens_on_Hf": 0.7}, "Lu": {"effective_coordination_number": 4.77, "oxygen_bond_angstrom": 2.189, "share_of_its_oxygens_on_Si": 0.62, "share_of_its_oxygens_on_Hf": 0.29}}, "Si_O_Si_bridges": 39, "oxygens_on_one_Si": 18, "O_O_bonds": 0}, "structure_from_the_learned_potentials": {"cell_angstrom": [10.5, 10.5, 30.0], "elements": "Si Si O O Si O O Si O Si Si Si O O O O Si Si O O O O Si O O O O O Si O Si O O O O O Si O Si O Si O O O O O O O O O Si O Si Si Si Si O Si O O O O O Si Si O O O O O O Si O O O O O O Hf O O O O O Hf O O Hf O Hf O O Hf O O O Hf Hf O Hf Hf O O Hf O O O O Hf Hf O Hf Hf Hf O O O O Hf O O O O O O O Hf O Hf Hf O O Hf O O O O Hf Hf Hf O Hf O O O O O O O O Ge O Ge O O O Ge O Lu Lu O O Ge Lu Lu O Lu O O O O Lu Ge O Ge O O", "tags": "100111101110010111010010101001011010100111000111111010001110000100111010112212212112222221111121121222211212222121211112221111112122212121211122111111111111111111111111111111111", "positions_angstrom": [[0.231, 7.139, 16.118], [10.06, 7.42, 6.169], [2.42, 7.739, 7.308], [3.713, 8.16, 9.658], [1.064, 4.689, 12.774], [0.714, 3.37, 9.423], [6.264, 5.5, 9.975], [6.4, 3.985, 6.716], [6.321, 0.235, 10.86], [0.072, 1.15, 16.305], [8.6, 2.38, 11.016], [7.18, 6.887, 5.863], [9.618, 8.591, 7.221], [7.197, 9.518, 13.332], [2.889, 2.609, 8.232], [0.771, 9.548, 9.851], [1.08, 2.608, 10.812], [7.675, 4.929, 9.436], [6.654, 5.325, 5.773], [10.366, 5.079, 11.742], [2.307, 5.9, 5.512], [6.117, 7.909, 5.132], [5.04, 4.965, 10.925], [0.992, 3.598, 6.706], [4.109, 4.137, 9.877], [8.722, 7.001, 5.304], [10.463, 7.613, 11.361], [6.251, 1.048, 8.28], [8.091, 9.01, 7.586], [4.185, 6.255, 11.413], [3.432, 8.661, 8.158], [1.972, 1.238, 10.475], [10.049, 7.878, 17.464], [0.709, 1.144, 8.153], [8.14, 3.806, 10.506], [4.889, 4.062, 7.285], [9.414, 6.333, 11.282], [2.571, 5.163, 7.986], [4.986, 8.916, 5.758], [0.794, 9.824, 12.616], [1.611, 0.22, 9.151], [9.075, 9.9, 11.476], [0.806, 8.001, 5.265], [0.138, 6.085, 6.93], [6.625, 2.439, 6.135], [4.96, 0.399, 12.931], [8.35, 1.431, 9.744], [6.369, 6.589, 15.253], [10.161, 2.143, 11.487], [8.834, 6.061, 9.746], [4.063, 7.853, 11.225], [2.778, 10.134, 8.151], [0.006, 9.248, 11.267], [1.266, 2.675, 8.041], [3.678, 4.028, 8.352], [6.469, 0.862, 6.655], [5.518, 8.436, 11.68], [6.028, 9.864, 12.212], [7.849, 1.999, 12.411], [7.447, 4.266, 7.915], [7.717, 10.283, 6.599], [4.834, 8.659, 7.364], [3.55, 8.438, 5.071], [7.148, 0.397, 9.498], [1.484, 5.181, 6.76], [7.299, 7.582, 7.349], [1.863, 3.478, 11.934], [7.764, 9.466, 9.074], [0.108, 0.773, 14.774], [5.354, 0.035, 5.73], [8.246, 6.549, 12.353], [2.321, 7.546, 5.693], [4.877, 7.706, 20.772], [5.066, 2.206, 20.223], [3.603, 4.33, 24.878], [6.048, 7.824, 24.926], [7.895, 0.802, 21.206], [6.368, 6.072, 23.114], [7.484, 0.824, 23.394], [9.439, 0.36, 17.203], [3.647, 6.069, 22.917], [5.467, 9.814, 19.576], [10.186, 7.8, 21.002], [8.901, 9.572, 22.917], [7.485, 4.323, 23.4], [8.855, 7.824, 24.874], [3.602, 0.825, 24.869], [2.236, 7.821, 23.395], [6.043, 0.82, 24.918], [5.039, 1.098, 18.505], [8.177, 9.169, 19.061], [10.389, 0.938, 20.947], [9.252, 9.701, 20.851], [5.527, 7.064, 17.949], [8.849, 0.826, 24.87], [7.653, 9.043, 16.268], [1.054, 7.629, 19.474], [10.149, 6.072, 24.503], [0.415, 9.616, 19.372], [2.236, 4.323, 23.4], [4.901, 9.57, 24.497], [6.366, 2.574, 23.111], [1.121, 9.573, 23.116], [1.064, 4.298, 19.747], [2.667, 0.87, 21.213], [6.047, 4.319, 24.929], [1.814, 5.949, 13.354], [8.895, 2.577, 22.917], [4.898, 6.071, 24.505], [2.233, 0.824, 23.398], [3.646, 2.58, 22.919], [3.636, 6.116, 20.84], [7.488, 7.822, 23.399], [1.253, 1.046, 19.336], [1.117, 6.072, 23.108], [10.355, 5.921, 19.261], [4.24, 2.443, 17.304], [7.666, 7.909, 21.266], [9.052, 6.1, 20.842], [8.853, 4.33, 24.875], [3.649, 9.57, 22.913], [1.116, 2.573, 23.108], [2.819, 8.43, 18.81], [6.513, 4.542, 17.445], [6.844, 1.145, 17.484], [3.682, 2.402, 14.4], [6.452, 7.971, 19.544], [2.571, 4.207, 21.344], [10.148, 9.571, 24.504], [6.64, 4.407, 19.517], [0.798, 7.82, 24.925], [0.792, 0.824, 24.927], [4.898, 2.572, 24.504], [7.901, 2.943, 18.923], [0.796, 4.32, 24.925], [7.705, 4.256, 21.25], [3.605, 7.823, 24.868], [3.633, 9.4, 20.435], [10.147, 2.573, 24.502], [7.604, 2.968, 16.663], [4.988, 10.172, 16.589], [9.018, 2.499, 20.712], [6.372, 9.571, 23.106], [8.895, 6.074, 22.917], [2.735, 9.697, 14.732], [3.024, 8.607, 12.182], [9.898, 7.574, 14.794], [4.121, 5.02, 16.145], [1.704, 7.766, 16.054], [10.496, 2.658, 19.13], [8.93, 9.24, 17.495], [1.415, 0.833, 17.163], [6.634, 0.021, 16.089], [7.575, 6.165, 19.43], [2.466, 2.746, 19.467], [6.032, 3.152, 15.343], [3.494, 2.562, 20.956], [9.95, 2.704, 16.475], [1.656, 8.028, 13.71], [2.874, 9.559, 16.826], [3.22, 0.287, 18.852], [0.279, 5.522, 16.373], [10.101, 4.201, 15.446], [2.799, 0.497, 13.244], [9.063, 0.426, 13.306], [7.486, 1.119, 15.004], [5.88, 2.4, 13.322], [10.22, 4.272, 21.184], [2.32, 5.896, 19.368], [2.328, 7.87, 21.226], [0.446, 3.778, 14.021], [7.792, 7.507, 14.082], [4.301, 3.284, 15.788], [5.447, 3.981, 12.11], [5.606, 5.909, 16.614], [8.394, 4.35, 15.378], [4.943, 4.824, 20.318]]}, "structure_after_r2SCAN": {"cell_angstrom": [10.5, 10.5, 30.0], "elements": "Si Si O O Si O O Si O Si Si Si O O O O Si Si O O O O Si O O O O O Si O Si O O O O O Si O Si O Si O O O O O O O O O Si O Si Si Si Si O Si O O O O O Si Si O O O O O O Si O O O O O O Hf O O O O O Hf O O Hf O Hf O O Hf O O O Hf Hf O Hf Hf O O Hf O O O O Hf Hf O Hf Hf Hf O O O O Hf O O O O O O O Hf O Hf Hf O O Hf O O O O Hf Hf Hf O Hf O O O O O O O O Ge O Ge O O O Ge O Lu Lu O O Ge Lu Lu O Lu O O O O Lu Ge O Ge O O", "tags": "100111101110010111010010101001011010100111000111111010001110000100111010112212212112222221111121121222211212222121211112221111112122212121211122111111111111111111111111111111111", "positions_angstrom": [[-0.015, 7.042, 15.948], [10.06, 7.42, 6.169], [2.42, 7.739, 7.308], [3.674, 8.113, 9.635], [0.98, 4.642, 12.726], [0.703, 3.365, 9.413], [6.23, 5.517, 9.946], [6.4, 3.985, 6.716], [6.263, 0.209, 10.816], [-0.206, 1.057, 16.186], [8.564, 2.399, 10.98], [7.18, 6.887, 5.863], [9.618, 8.591, 7.221], [7.09, 9.436, 13.234], [2.889, 2.609, 8.232], [0.726, 9.514, 9.778], [1.042, 2.584, 10.792], [7.646, 4.948, 9.412], [6.654, 5.325, 5.773], [10.308, 5.054, 11.679], [2.307, 5.9, 5.512], [6.117, 7.909, 5.132], [5.025, 4.95, 10.901], [0.992, 3.598, 6.706], [4.108, 4.092, 9.875], [8.722, 7.001, 5.304], [10.426, 7.581, 11.328], [6.251, 1.048, 8.28], [8.091, 9.01, 7.586], [4.11, 6.194, 11.399], [3.432, 8.661, 8.158], [1.931, 1.2, 10.476], [9.775, 7.778, 17.281], [0.709, 1.144, 8.153], [8.115, 3.829, 10.485], [4.889, 4.062, 7.285], [9.37, 6.307, 11.215], [2.571, 5.163, 7.986], [4.986, 8.916, 5.758], [0.68, 9.805, 12.502], [1.59, 0.197, 9.131], [8.971, 9.832, 11.339], [0.806, 8.001, 5.265], [0.138, 6.085, 6.93], [6.625, 2.439, 6.135], [4.854, 0.297, 12.837], [8.322, 1.44, 9.716], [6.052, 6.473, 15.05], [10.117, 2.131, 11.447], [8.819, 6.07, 9.67], [3.987, 7.782, 11.189], [2.778, 10.134, 8.151], [-0.082, 9.215, 11.166], [1.266, 2.675, 8.041], [3.678, 4.028, 8.352], [6.469, 0.862, 6.655], [5.453, 8.357, 11.609], [5.934, 9.792, 12.122], [7.785, 1.981, 12.342], [7.447, 4.266, 7.915], [7.717, 10.283, 6.599], [4.834, 8.659, 7.364], [3.55, 8.438, 5.071], [7.139, 0.386, 9.483], [1.484, 5.181, 6.76], [7.299, 7.582, 7.349], [1.818, 3.462, 11.902], [7.737, 9.45, 9.065], [-0.15, 0.628, 14.679], [5.354, 0.035, 5.73], [8.158, 6.503, 12.23], [2.321, 7.546, 5.693], [4.531, 7.561, 20.542], [4.733, 2.101, 20.034], [3.229, 4.2, 24.652], [5.674, 7.694, 24.7], [7.532, 0.674, 20.98], [5.994, 5.942, 22.887], [7.111, 0.695, 23.167], [9.155, 0.285, 17.09], [3.273, 5.939, 22.691], [5.151, 9.683, 19.387], [9.829, 7.673, 20.796], [8.528, 9.442, 22.69], [7.111, 4.194, 23.173], [8.482, 7.695, 24.648], [3.228, 0.695, 24.642], [1.862, 7.692, 23.169], [5.669, 0.69, 24.692], [4.767, 0.976, 18.33], [7.842, 9.033, 18.84], [10.034, 0.805, 20.762], [8.898, 9.574, 20.637], [5.182, 6.965, 17.721], [8.475, 0.697, 24.644], [7.425, 8.96, 16.048], [0.694, 7.513, 19.268], [9.776, 5.942, 24.276], [0.056, 9.497, 19.177], [1.862, 4.194, 23.174], [4.527, 9.44, 24.271], [5.993, 2.445, 22.885], [0.748, 9.443, 22.889], [0.698, 4.173, 19.514], [2.31, 0.757, 20.998], [5.673, 4.19, 24.703], [1.724, 5.888, 13.332], [8.521, 2.448, 22.691], [4.525, 5.941, 24.279], [1.859, 0.694, 23.172], [3.272, 2.45, 22.693], [3.269, 5.996, 20.61], [7.114, 7.692, 23.173], [0.932, 0.91, 19.16], [0.743, 5.942, 22.882], [9.982, 5.802, 19.051], [3.954, 2.3, 17.111], [7.311, 7.785, 21.048], [8.688, 5.974, 20.617], [8.48, 4.2, 24.649], [3.275, 9.44, 22.687], [0.742, 2.443, 22.882], [2.473, 8.319, 18.634], [6.22, 4.454, 17.258], [6.569, 1.038, 17.302], [3.475, 2.277, 14.195], [6.103, 7.839, 19.318], [2.192, 4.087, 21.122], [9.774, 9.442, 24.278], [6.266, 4.264, 19.315], [0.424, 7.69, 24.699], [0.418, 0.694, 24.701], [4.524, 2.443, 24.278], [7.574, 2.833, 18.718], [0.422, 4.19, 24.699], [7.335, 4.122, 21.038], [3.231, 7.693, 24.641], [3.311, 9.272, 20.232], [9.773, 2.443, 24.276], [7.338, 2.877, 16.499], [4.748, 10.034, 16.411], [8.672, 2.367, 20.497], [5.998, 9.441, 22.879], [8.521, 5.945, 22.691], [2.519, 9.637, 14.591], [2.94, 8.555, 12.118], [9.667, 7.466, 14.622], [3.809, 4.883, 15.967], [1.449, 7.683, 15.903], [10.16, 2.504, 18.946], [8.662, 9.146, 17.311], [1.136, 0.717, 17.026], [6.377, -0.068, 15.9], [7.197, 6.023, 19.239], [2.13, 2.635, 19.24], [5.771, 3.072, 15.207], [3.142, 2.456, 20.725], [9.717, 2.618, 16.321], [1.477, 7.975, 13.574], [2.621, 9.455, 16.657], [2.943, 0.182, 18.67], [0.026, 5.433, 16.234], [9.86, 4.112, 15.297], [2.685, 0.405, 13.066], [8.886, 0.319, 13.188], [7.247, 1.054, 14.844], [5.78, 2.318, 13.202], [9.862, 4.148, 20.962], [1.95, 5.781, 19.149], [1.972, 7.743, 21.018], [0.302, 3.715, 13.929], [7.554, 7.388, 13.959], [4.029, 3.156, 15.603], [5.464, 3.986, 12.083], [5.289, 5.789, 16.407], [8.153, 4.254, 15.212], [4.547, 4.69, 20.064]]}, "run_times": ["melt and quench of 2 cells with the learned potential PET-MAD, 64 runs (177 atoms): 4,263 to 6,006 s each on 4 vCPUs (AMD EPYC).", "r²SCAN relaxation, 127 runs (177 atoms): 154 to 1,325 s each on 16 vCPUs (AMD EPYC, Intel Xeon).", "HSE06 single point, 4 runs (177 atoms): 616 to 988 s each on 16 vCPUs (AMD EPYC, Intel Xeon).", "r²SCAN relaxation (177 atoms): 655 s on 16 vCPUs (Intel Xeon)."]}